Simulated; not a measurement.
{"formula": "Gd2Cu2O2SeS", "space_group": "P4mm", "property": "band gap and magnetic moments under pressure", "method": {"name": "r²SCAN, from cells of slightly less and more volume with the shape and atoms relaxed, at 0 K", "program": "dft", "known_error": "In our tests of r²SCAN on nine mostly stiff crystals without moments, the gap's dE/d ln V was on average 1.0 eV from the measured one and its dE/dP 7 meV per GPa, though a soft crystal's error per GPa can be many times that, and those tests say nothing of a magnet's slopes."}, "notes": ["The remaining notes are on the crystal's structure and ground state.", "The gap in r²SCAN is typically 20 to 30% too narrow, by our tests.", "r²SCAN can choose the wrong magnetic order, or give one to a crystal that really has none."], "caution": "The crystal's structure or ground state is in some doubt; see the notes after the results.", "structure": {"cell": {"a": 3.876, "c": 8.567}, "sites": [["Gd", "1a", 0, 0, 0], ["Gd", "1b", 0.5, 0.5, 0.2728], ["Cu", "2c", 0.5, 0, 0.6579], ["O", "2c", 0.5, 0, 0.1363], ["Se", "1a", 0, 0, 0.4673], ["S", "1b", 0.5, 0.5, 0.8157]], "relaxed_in": "r²SCAN", "starting_structure": "a calculated one from the Open Quantum Materials Database"}, "values": {"gap_slope_with_pressure_meV_per_GPa": 51.4, "gap_slope_with_log_volume_eV": -4.67, "least_direct_gap_slope_with_log_volume_eV": -4.67, "log_moment_slope_with_log_volume": 0.01, "hydrostatic_bulk_modulus_GPa": 90.9}, "ground_state": {"method": "r²SCAN", "program": "dft", "energy_above_hull_meV_per_atom": 22, "band_gap_eV": 1.82, "magnetic_order": "ferrimagnetic", "kind_of_order_is_decided_in_this_method": false}, "notes_on_the_results": {"notes": ["With 2% less and more volume (steps of 0.02 in ln V), and the shape and atoms relaxed, in the same magnetic order, the pressure changes by +1.90 and −1.74 GPa, which is a bulk modulus of 90.9 GPa. Each 1% of volume changes a by 0.25% and c by 0.50%.", "The r²SCAN gap changes by +93 meV when squeezed and by −94 meV when stretched, so dE/d ln V is −4.67 eV and dE/dP is 51.4 meV per GPa.", "The gap stays direct, so the least direct gap has nearly the same slope.", "The integral of the spin density's size, which is 1.77 μB per atom, changes by −0.03% when squeezed and by +0.03% when stretched, so d ln m/d ln V is 0.01.", "The remaining notes are on the crystal's structure and ground state.", "The magnetic order is undecided, since the lowest states are too close to rank with confidence. Its opposed Gd moments are equal, as in an antiferromagnet, and it counts as ferrimagnetic only because no symmetry relates their sites."]}, "run_times": {"this_property": ["r²SCAN relaxation in a fixed cell, 5 runs (8 atoms, 294 k-points, spin-polarised): from 14 s (4 steps) to 71 s (2 steps) on 16 vCPUs, summing to 2.5 min.", "r²SCAN single point with band energies, 3 runs (8 atoms, 294 k-points, spin-polarised): from 26 s (bands at 24 k-points) to 38 s (bands at 26 k-points) on 4 vCPUs (Intel Xeon), summing to 97 s.", "Together these used 47 vCPU-minutes."]}}